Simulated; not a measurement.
{"formula": "Ca2NF", "space_group": "Fd-3m", "property": "point defect", "of": {"defect": "N on F's site"}, "method": {"name": "r²SCAN supercell at one k-point, searched from several starting structures in PBEsol, relaxed in VASP, given its energies by single points in our DFT code, corrected for its size, and set against HSE06's band edges", "program": "VASP 6.6.1 for the supercells' structures, with our DFT code for their energies, our DFT code for the band edges and the permittivity, and pydefect 0.10.1 for the correction", "known_error": "This sort of defect wasn't checked systematically, but donors' levels deeper than 0.1 eV were 0.4 eV from measured ones on average, and anion vacancies' 0.6 eV, and localised holes were up to 0.8 eV too deep; formation energies were 0.5 eV off for Schottky and Frenkel pairs, nearly all in halides, and a like calculation of neutral oxygen vacancies was 0.8 eV off. All those tests but the oxygen vacancies' had VASP's energies for the supercells, and not our DFT code's. The cells weren't relaxed again in our DFT code, which would usually change the energies only slightly. A capture's relaxation and emission peak are more sensitive to that."}, "notes": ["Charges from 0 to −2 were calculated, in a supercell of 64 atoms whose images lie 9.9 Å apart. There, at one mean-value k-point, away from Γ, VASP relaxed nine defect structures with PBEsol, and then, with r²SCAN, the best at each charge that the defect held. A relaxation stops, often at its first step in the second functional, once it is predicted to gain under 4 meV more in the first or 8 meV in the second, and that gain is counted. One that runs out of steps may have up to 50 meV left. The size correction (after Kumagai and Oba) uses a static permittivity of 17.0.", "The remaining notes are on the crystal's structure and ground state.", "The gap in r²SCAN is typically 20 to 30% too narrow, by our tests."], "caution": "Some of these results are doubtful; see the notes after them.", "values": {"host_band_gap_eV": 3.0, "stable_charges": [0, -1, -2], "further_charges_may_be_stable": true, "transition_levels": [{"charges": "0/-1", "above_valence_band_eV": null, "below_conduction_band_eV": null}, {"charges": "-1/-2", "above_valence_band_eV": 1.33, "below_conduction_band_eV": 1.66, "kind": "hole localised at the defect"}], "formation_energy_with_fermi_level_at_valence_band_top_eV": {"0": null, "-1": 2.27, "-2": 3.6}, "formation_energy_with_fermi_level_in_mid_gap_eV": 0.61, "growth_for_these_energies": {"favours_the_defect": "most", "chemical_potentials_from_elements_at_0_K_eV": {"N": -1.03, "F": -6.21}, "in_equilibrium_with": ["N₂ gas at 1000 K and 1 bar", "solid Ca₃N₂ from the Materials Project"]}, "opposite_growth": {"chemical_potentials_from_elements_at_0_K_eV": {"N": -2.64, "F": -6.36}, "in_equilibrium_with": ["solid CaF₂ from the Materials Project", "solid Ca₂N from the Materials Project"], "adds_to_formation_energy_eV": 1.47}, "unpaired_electrons": {"-1": 1, "-2": 0}, "capture_of_a_carrier": {"charge_before": -1, "captures": "electron", "zero_phonon_line_eV": 1.66, "relaxation_energy_eV": 0.59, "mean_phonon_energy_meV": 52, "huang_rhys_factor": 11.3, "classical_barrier_to_nonradiative_capture_eV": 0.5, "emission_peak_if_radiative_eV": 1.08, "emission_width_at_300_K_eV": 0.47}}, "structure": {"origin_choice": 2, "cell": {"a": 9.93}, "sites": [["Ca", "32e", 0.2396, 0.2396, 0.2396], ["N", "16c", 0, 0, 0], ["F", "16d", 0.5, 0.5, 0.5]], "relaxed_in": "r²SCAN", "starting_structure": "a calculated one from the Open Quantum Materials Database"}, "ground_state": {"method": "r²SCAN", "program": "our DFT code", "energy_above_hull_meV_per_atom": 0, "magnetic_order": "none"}, "notes_on_the_results": {"notes": ["Aligned by the mean electrostatic potential, HSE06's valence-band top lies 0.48 eV below r²SCAN's, and its conduction-band bottom 0.24 eV above r²SCAN's, whose gap is 2.27 eV with the supercell's settings. Unless it is said below, a deep level stays put while those edges move, so its depth changes by that edge's shift.", "The formation energies and levels are from single points in our DFT code with r²SCAN, at the same k-point, on the structures that VASP relaxed: the perfect cell's and the defect's at charges of 0, −1 and −2, and also as the trapped hole distorts it. The elements' energies are our DFT code's too, as the chemical potentials are. The structures, the spins, the orbitals that decide which states count, the band masses and the relaxation that follows a capture are VASP's. So are r²SCAN's own gap and band edges above, and the energy by which the perfect crystal traps a carrier, which therefore compares only roughly with the energies here.", "The level (0/−1) isn't given: a further hole may well be held like the one before it, but this method can't show how deeply. At the level (−1/−2) the hole is localised on a single N (one with 6 Ca neighbours). Its energy is taken from the orbital that it empties, in the distorted cell with that orbital filled, since r²SCAN would spread it out, and moves with the valence-band top from r²SCAN to HSE06. It isn't known whether the defect can turn positive.", "At a charge of −2, it has 6 Ca at 2.46 Å, where F had 6 Ca at 2.59 Å. At a charge of −1 the defect has the localised hole. 61% of its orbital is on one N. The N's 6 bonds to Ca, of 2.46 Å, lengthen by 0.05 Å.", "At a charge of −1 the defect can capture an electron from the conduction-band bottom, which frees 1.66 eV. The atoms then move, by 1.1 amu^½ Å in mass-weighted distance, and give 0.59 eV to phonons, so the emission peaks at 1.08 eV. Of that relaxation, 0.34 eV is the correction for the cell's size, mostly for the ions' polarisation beyond it. The motion and its forces are only those within the cell. By the forces that set off that motion, the phonons' mean energy is 52 meV, and so the Huang–Rhys factor is 11. That makes the band 0.41 eV wide at half its height in the cold, and 0.47 eV at 300 K. The two states' parabolas cross 0.50 eV up, which is the classical barrier to capture without light. Any error in HSE06's gap passes into these energies. Stiff modes rule the phonons' mean energy, so the Huang–Rhys factor is a lower bound. In our tests in GaN, this method's emission peaks were 0.15 to 0.9 eV too low.", "These further numbers aren't settled. By r²SCAN's own states, at 0, −1 and −2, without the trapped one, (0/−1) lies 0.53 eV inside the valence band. A carrier in a wide orbital is counted from its band edge there, and moves with it from r²SCAN to HSE06. The energy of so spread a hole depends on the cell. At its one k-point, the perfect crystal's highest filled level lies 0.00 eV below the valence-band top.", "By this method a hole also traps itself in the perfect crystal, by 0.51 eV, so no more than the rest of its depth binds it to the defect.", "These numbers aren't settled, and are only for information. With the Fermi level at the valence-band top, the formation energy came out at 2.13 eV or less at a charge of 0. A bound isn't a run's energy, but that of the next charge with a weakly bound carrier added.", "F₂ and N₂ are taken as no richer than at 1000 K and 1 bar, and all else is at 0 K. With the Fermi level less than 1.20 eV below the conduction-band bottom its energy is below zero, so it would form until it had pushed the Fermi level back.", "Only the nearest neighbours are listed, so longer bonds may be left out. HSE06 often makes so wide a gap too narrow, by a few tenths of an eV or, in the widest, by over 2 eV, so levels may lie further from one edge or both than is given, and one just inside the true gap may be missed. The edges' error also passes into the formation energies of charged states, and of those with a shallow or localised carrier.", "Another form of this crystal is 4 meV per atom lower, so this one may be unstable to a distortion that this supercell can't hold."]}, "run_times": {"this_property": ["Our DFT code, r²SCAN single point, 6 runs: from 9 s (16 atoms, 4×4×4 k-mesh) to 94 s (64 atoms, 1 k-point, spin-polarised, charged cell) on 4 vCPUs, summing to 5.0 min.", "Our DFT code, HSE06 single point (16 atoms, 4×4×4 k-mesh): 20 s on 16 vCPUs (AMD EPYC).", "Our DFT code, r²SCAN single point with band energies, 2 runs (16 atoms, 4×4×4 k-mesh): 9 s (bands at 4 k-points) and 19 s (bands at 14 k-points) on 4 vCPUs.", "Our DFT code, r²SCAN DFPT Γ-point phonons, permittivity and Born charges with their ground state (16 atoms, 4×4×4 k-mesh, further k-points of its own for the field's response): 19 s on 16 vCPUs (AMD EPYC).", "pydefect, finite-size charge corrections, 13 runs: 2 to 6 s each on 4 vCPUs, summing to 37 s.", "Its runs, timed or not, include those on the perfect crystal, and any on an element, but not those behind its hull of competing phases."]}}